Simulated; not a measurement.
{"formula": "BAsO3", "space_group": "P2_1/c", "property": "electronic permittivity and Born charges", "method": {"name": "HSE06 perturbation theory, with the ions held, on the structure from r²SCAN+rVV10", "program": "dft", "known_error": "In our tests of HSE06 on 19 crystals without moments, the electronic permittivity was typically 2% from the measured one, and at worst 35% too low."}, "notes": ["The indices and the reflectance, at normal incidence, hold well below the gap and above the vibrations, and the polarisability is by Clausius and Mossotti's relation. A single permittivity is a mean over directions, and the single index and the reflectance follow from the mean electronic permittivity. The principal indices are listed lowest first, and the birefringence is their spread.", "Tensors have x along a and y in the plane of a and b, and a Born tensor is that of the atom at its site's listed position, with a row for each direction of the field. An element's sites are numbered in the structure's order.", "The structure's stability wasn't tested in HSE06.", "The remaining notes are on the crystal's structure and ground state.", "The gap in r²SCAN+rVV10 is typically 20 to 30% too narrow, by our tests."], "values": {"electronic_permittivity": 3.07, "refractive_index": 1.75, "principal_refractive_indices": [1.72, 1.728, 1.81], "birefringence": 0.09, "reflectance_below_the_gap": 0.075, "electronic_polarisability_Å3_per_formula_unit": 6.09, "electronic_permittivity_tensor": [[3.12, 0, -0.14], [0, 2.96, 0], [-0.14, 0, 3.14]], "born_charges_e": [{"site": "B", "mean": 2.37, "tensor": [[2.39, 0.44, -1.03], [0.37, 2.66, 0.8], [-0.91, 1.2, 2.06]]}, {"site": "As", "mean": 3.02, "tensor": [[3.08, -0.15, 0.05], [-0.34, 2.67, 0.12], [0.03, -0.27, 3.31]]}, {"site": "O1", "mean": -1.74, "tensor": [[-2.79, -0.21, 0.02], [-0.49, -1.36, 0.2], [-0.03, 0.1, -1.07]]}, {"site": "O2", "mean": -1.81, "tensor": [[-0.96, 0.23, 0.53], [-0.08, -2.22, -0.89], [0.28, -1.45, -2.25]]}, {"site": "O3", "mean": -1.85, "tensor": [[-1.73, 0.17, 0.43], [0.36, -1.76, -0.75], [0.62, -1.39, -2.06]]}]}, "structure": {"cell": {"a": 6.453, "b": 4.891, "c": 8.257, "beta": 106.56}, "sites": [["B", "4e", 0.2085, 0.2431, 0.1276], ["As", "4e", 0.234, 0.6528, 0.3826], ["O", "4e", 0.0536, 0.0861, 0.1684], ["O", "4e", 0.2723, 0.4954, 0.1972], ["O", "4e", 0.31, 0.151, 0.0133]], "relaxed_in": "r²SCAN+rVV10", "starting_structure": "a calculated one from the Open Quantum Materials Database"}, "ground_state": {"method": "r²SCAN+rVV10", "program": "dft", "energy_above_hull_meV_per_atom": 44, "magnetic_order": "none"}, "notes_on_the_results": {"notes": ["Light that passes straight through the layers has indices of 1.720 and 1.792, which differ by 0.072."]}, "run_times": {"this_property": ["HSE06 single point (20 atoms, 12 k-points): 9 s on 16 vCPUs (AMD EPYC).", "HSE06 DFPT permittivity and Born charges with their ground state (20 atoms, 12 k-points, further k-points of its own for the field's response): 34 s on 16 vCPUs (AMD EPYC).", "Together these used 11 vCPU-minutes."]}}